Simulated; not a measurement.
{"formula": "CuAs2Se", "space_group": "P3m1", "property": "electric field gradients and quadrupole couplings", "method": {"name": "r²SCAN+rVV10", "program": "dft", "known_error": "In our tests on 74 crystals, 83 quadrupole couplings of various elements lay typically 10% from the measured ones, and within 25% four times in five, though small ones can be far off."}, "notes": ["The gradients are for atoms at rest. Vzz is the tensor's principal value of largest size. A coupling is the size of eQVzz/h, for the isotope's tabulated quadrupole moment Q (Stone, IAEA, INDC(NDS)-0833, 2021). A site's number counts its element's sites in the structure's order."], "caution": "Some of these results are doubtful; see the notes after them.", "structure": {"cell": {"a": 3.737, "c": 6.91}, "sites": [["Cu", "1a", 0, 0, 0], ["As", "1a", 0, 0, 0.3426], ["As", "1b", "1/3", "2/3", 0.5301], ["Se", "1c", "2/3", "1/3", 0.8762]], "relaxed_in": "r²SCAN+rVV10", "starting_structure": "a calculated one from the Alexandria database"}, "values": {"sites": {"Cu": {"Vzz_1e21_V_per_m2": 0.47, "asymmetry": 0.0, "Vzz_axis": "along c (towards a neighbouring As)", "isotope": "63Cu", "quadrupole_coupling_size_MHz": 2.48, "highest_NQR_line_MHz": 1.24}, "As1": {"Vzz_1e21_V_per_m2": -9.38, "asymmetry": 0.0, "isotope": "75As", "quadrupole_coupling_size_MHz": 70.5, "highest_NQR_line_MHz": 35.3}, "As2": {"Vzz_1e21_V_per_m2": -5.31, "asymmetry": 0.0, "isotope": "75As", "quadrupole_coupling_size_MHz": 39.9, "highest_NQR_line_MHz": 19.9}, "Se": {"Vzz_1e21_V_per_m2": -1.09, "asymmetry": 0.0}}}, "ground_state": {"method": "r²SCAN+rVV10", "program": "dft", "energy_above_hull_meV_per_atom": 51, "magnetic_order": "none"}, "notes_on_the_results": {"notes": ["At Cu, a coarser mesh of k-points changes the gradient by 7%.", "By Löwdin's projections, Cu's d orbitals hold 9.66 electrons, and dxy + dx²−y² − (dxz + dyz)/2 − dz² is −0.03, with z along the axis of Vzz. These counts move charge from anions to cations, so they compare only between sites with like neighbours, and to about 0.03 electron. A positive imbalance makes Vzz more positive, but uneven p orbitals, which aren't counted, often outweigh it.", "At As1, As2 and Se, a coarser mesh of k-points may change the gradient by up to a quarter, or by 0.04 × 10²¹ V/m² where it is small."]}, "run_times": {"this_property": ["r²SCAN+rVV10 single point with electric field gradients, 2 runs (4 atoms): 15 s (5,808 k-points) and 36 s (13,872 k-points) on 16 vCPUs (AMD EPYC).", "r²SCAN+rVV10 single point (4 atoms, 3,087 k-points): 41 s on 4 vCPUs (AMD EPYC).", "Together these used 16 vCPU-minutes."]}}